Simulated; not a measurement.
{"material": "amorphous Ga₀.₈Hf₀.₂O₁.₆ on GaN", "family": "amorphous insulators on GaN and silicon carbide", "design": {"channel": "GaN", "host": "Ga", "guest": "Hf", "share": 0.2, "nitrogen": 0}, "what": "one periodic stack of amorphous Ga₀.₈Hf₀.₂O₁.₆ and GaN(0001), with two interfaces", "formula": "Ga156Hf9H18N120O81", "method": "Quenched from the melt with the learned potential PET-MAD, and partly relaxed in r²SCAN with the channel's inner planes held. The barriers use this stack's line-up, HSE06 edges for the channel, and dielectric-dependent PBE0 edges for the vibrating glass. The channel is two mirrored halves, whose backs are capped with hydrogen and face each other across a gap.", "check_against_measurements": {"summary": "Barriers for holes were compared with 18 photoemission values from three groups, mostly of simple oxides on GaN. A change of insulator within one group's values was 0.63 eV off, against 1.03 eV for predicting no change, but among the metal oxides alone it was hardly better than predicting no change. Barriers for electrons failed the same check (1.6 eV off, no better than no change), and oxynitrides, the interface's own dipole and the other properties are unchecked.", "properties": {"barrier for holes": {"bar": "missed, with an error in a change of 0.63 eV, where 0.5 was allowed and predicting no change gives 1.03", "least_change_taken_as_resolved": "0.65 eV"}}, "failed": {"barrier for electrons": "an error in a change of 1.63 eV, against a bar of 0.50 and 1.60 for predicting no change"}}, "known_limit": "Against 12 measured cases on GaN and SiC, ten of this method's conduction edges were within about 0.8 eV, as often high as low. MgO's was about 3 eV too low, and that of an oxide of Al and Ti 1.5 eV too high. So a change in the barrier for electrons between insulators was no better than predicting none.", "caveats": ["By our own rule, a cell is partly crystallised if its cations' strongest Bragg peak is over half a perfect crystal's. Glassy ones have 0.15 to 0.4 of it, and some lie between.", "The hybrid's gaps of these glasses can miss those of real films by about 2 eV either way. Silica's is 9.9 eV against a measured 8.9 (Afanas'ev and Stesmans, 2000), and MgO's barriers on GaN are 2.3 eV for holes and 0.1 for electrons, against a measured 1.2 and 2.8 (Supardan and colleagues, 2019)."], "against_photoemission": "This very pair wasn't compared. In the check's Ga₂O₃ on GaN, the insulator's conduction edge over the channel's valence edge is 0.38 eV below one group's measured value, and the barrier for holes is within 0.1 eV of one group's measured value. This design may miss by another amount.", "quench_ps": 13.8, "partly_crystallised": false, "strongest_bragg_peak_of_the_cations": 0.274, "barriers_ev": {"electrons": 0.88, "holes": 1.042}, "r2scan_gap_at_one_k_point_ev": 2.161, "largest_force_left_ev_angstrom": 0.079, "structure_from_learned_potential": {"lattice_angstrom": [[9.567, 5.524, 0.0], [-9.567, 5.524, 0.0], [0.0, 0.0, 45.954]], "sites_fractional": [["Ga", 0.0023, 0.493, 0.6095], ["Ga", 0.1617, 0.8299, 0.6113], ["Ga", 0.9961, 0.9967, 0.6079], ["Ga", 0.1659, 0.328, 0.6102], ["Ga", 0.3299, 0.6677, 0.611], ["Ga", 0.3313, 0.1637, 0.6097], ["Ga", 0.5016, 0.4977, 0.6103], ["Ga", 0.6606, 0.8269, 0.6082], ["Ga", 0.5041, 1.0, 0.611], ["Ga", 0.6674, 0.3295, 0.61], ["Ga", 0.8346, 0.6658, 0.6103], ["Ga", 0.8321, 0.1613, 0.611], ["N", 0.1636, 0.6653, 0.5963], ["N", 0.3326, 0.996, 0.5983], ["N", 0.1661, 0.1629, 0.5955], ["N", 0.3331, 0.4996, 0.5982], ["N", 0.496, 0.8305, 0.5958], ["N", 0.4997, 0.3295, 0.5965], ["N", 0.6666, 0.6629, 0.5957], ["N", 0.8278, 0.9951, 0.5961], ["N", 0.6694, 0.1657, 0.5961], ["N", 0.8351, 0.4973, 0.5976], ["N", 0.9995, 0.8315, 0.5958], ["N", 0.9984, 0.3254, 0.5961], ["Ga", 0.1666, 0.6669, 0.5541], ["Ga", 0.3333, 0.9991, 0.5547], ["Ga", 0.167, 0.1666, 0.5535], ["Ga", 0.3335, 0.5004, 0.5547], ["Ga", 0.4991, 0.833, 0.5538], ["Ga", 0.5, 0.3329, 0.554], ["Ga", 0.6669, 0.6661, 0.5537], ["Ga", 0.8324, 0.9999, 0.5536], ["Ga", 0.6672, 0.1664, 0.554], ["Ga", 0.8337, 0.4997, 0.5544], ["Ga", 0.0003, 0.8328, 0.5537], ["Ga", 0.9995, 0.3319, 0.5539], ["N", 0.0, 0.5, 0.5401], ["N", 0.1667, 0.8333, 0.5401], ["N", 0.0, 0.0, 0.5401], ["N", 0.1667, 0.3333, 0.5401], ["N", 0.3333, 0.6667, 0.5401], ["N", 0.3333, 0.1667, 0.5401], ["N", 0.5, 0.5, 0.5401], ["N", 0.6667, 0.8333, 0.5401], ["N", 0.5, 0.0, 0.5401], ["N", 0.6667, 0.3333, 0.5401], ["N", 0.8333, 0.6667, 0.5401], ["N", 0.8333, 0.1667, 0.5401], ["Ga", 0.0, 0.5, 0.4975], ["Ga", 0.1667, 0.8333, 0.4975], ["Ga", 0.0, 0.0, 0.4975], ["Ga", 0.1667, 0.3333, 0.4975], ["Ga", 0.3333, 0.6667, 0.4975], ["Ga", 0.3333, 0.1667, 0.4975], ["Ga", 0.5, 0.5, 0.4975], ["Ga", 0.6667, 0.8333, 0.4975], ["Ga", 0.5, 0.0, 0.4975], ["Ga", 0.6667, 0.3333, 0.4975], ["Ga", 0.8333, 0.6667, 0.4975], ["Ga", 0.8333, 0.1667, 0.4975], ["N", 0.1667, 0.6667, 0.4836], ["N", 0.3333, 1.0, 0.4836], ["N", 0.1667, 0.1667, 0.4836], ["N", 0.3333, 0.5, 0.4836], ["N", 0.5, 0.8333, 0.4836], ["N", 0.5, 0.3333, 0.4836], ["N", 0.6667, 0.6667, 0.4836], ["N", 0.8333, 1.0, 0.4836], ["N", 0.6667, 0.1667, 0.4836], ["N", 0.8333, 0.5, 0.4836], ["N", 0.0, 0.8333, 0.4836], ["N", 1.0, 0.3333, 0.4836], ["Ga", 0.1667, 0.6667, 0.441], ["Ga", 0.3333, 1.0, 0.441], ["Ga", 0.1667, 0.1667, 0.441], ["Ga", 0.3333, 0.5, 0.441], ["Ga", 0.5, 0.8333, 0.441], ["Ga", 0.5, 0.3333, 0.441], ["Ga", 0.6667, 0.6667, 0.441], ["Ga", 0.8333, 1.0, 0.441], ["Ga", 0.6667, 0.1667, 0.441], ["Ga", 0.8333, 0.5, 0.441], ["Ga", 0.0, 0.8333, 0.441], ["Ga", 1.0, 0.3333, 0.441], ["N", 0.0, 0.5, 0.4271], ["N", 0.1667, 0.8333, 0.4271], ["N", 0.0, 0.0, 0.4271], ["N", 0.1667, 0.3333, 0.4271], ["N", 0.3333, 0.6667, 0.4271], ["N", 0.3333, 0.1667, 0.4271], ["N", 0.5, 0.5, 0.4271], ["N", 0.6667, 0.8333, 0.4271], ["N", 0.5, 0.0, 0.4271], ["N", 0.6667, 0.3333, 0.4271], ["N", 0.8333, 0.6667, 0.4271], ["N", 0.8333, 0.1667, 0.4271], ["Ga", 0.0, 0.5, 0.3845], ["Ga", 0.1667, 0.8333, 0.3845], ["Ga", 0.0, 0.0, 0.3845], ["Ga", 0.1667, 0.3333, 0.3845], ["Ga", 0.3333, 0.6667, 0.3845], ["Ga", 0.3333, 0.1667, 0.3845], ["Ga", 0.5, 0.5, 0.3845], ["Ga", 0.6667, 0.8333, 0.3845], ["Ga", 0.5, 0.0, 0.3845], ["Ga", 0.6667, 0.3333, 0.3845], ["Ga", 0.8333, 0.6667, 0.3845], ["Ga", 0.8333, 0.1667, 0.3845], ["N", 0.1667, 0.6667, 0.3706], ["N", 0.3333, 1.0, 0.3706], ["N", 0.1667, 0.1667, 0.3706], ["N", 0.3333, 0.5, 0.3706], ["N", 0.5, 0.8333, 0.3706], ["N", 0.5, 0.3333, 0.3706], ["N", 0.6667, 0.6667, 0.3706], ["N", 0.8333, 1.0, 0.3706], ["N", 0.6667, 0.1667, 0.3706], ["N", 0.8333, 0.5, 0.3706], ["N", 0.0, 0.8333, 0.3706], ["N", 1.0, 0.3333, 0.3706], ["H", 0.3333, 1.0, 0.3484], ["H", 0.1667, 0.1667, 0.3484], ["H", 0.3333, 0.5, 0.3484], ["H", 0.5, 0.8333, 0.3484], ["H", 0.6667, 0.6667, 0.3484], ["H", 0.6667, 0.1667, 0.3484], ["H", 0.8333, 0.5, 0.3484], ["H", 0.0, 0.8333, 0.3484], ["H", 1.0, 0.3333, 0.3484], ["Ga", 0.9985, 0.4986, 0.001], ["Ga", 0.1692, 0.8325, 0.9992], ["Ga", 0.0003, 0.0014, 0.9999], ["Ga", 0.1631, 0.3277, 0.0018], ["Ga", 0.3308, 0.6614, 0.9998], ["Ga", 0.331, 0.1633, 0.9993], ["Ga", 0.4995, 0.4973, 0.0008], ["Ga", 0.6669, 0.8324, 0.9987], ["Ga", 0.4994, 0.9992, 0.9999], ["Ga", 0.6661, 0.3345, 0.9998], ["Ga", 0.8302, 0.6636, 0.9992], ["Ga", 0.8311, 0.1642, 0.0002], ["N", 0.1666, 0.6655, 0.0139], ["N", 0.3331, 0.9966, 0.0143], ["N", 0.1655, 0.163, 0.0148], ["N", 0.3319, 0.4966, 0.0142], ["N", 0.4986, 0.8301, 0.0127], ["N", 0.4985, 0.3303, 0.0139], ["N", 0.665, 0.6665, 0.0139], ["N", 0.8313, 0.9981, 0.0143], ["N", 0.6652, 0.1667, 0.0136], ["N", 0.8329, 0.5007, 0.0144], ["N", 0.0004, 0.8317, 0.0122], ["N", 0.9975, 0.3312, 0.0144], ["Ga", 0.1669, 0.6669, 0.0563], ["Ga", 0.3333, 0.9996, 0.0563], ["Ga", 0.1667, 0.1658, 0.0567], ["Ga", 0.3334, 0.4998, 0.0566], ["Ga", 0.5002, 0.8329, 0.0558], ["Ga", 0.4998, 0.3326, 0.0563], ["Ga", 0.6667, 0.6671, 0.0562], ["Ga", 0.8331, 0.9997, 0.0564], ["Ga", 0.6665, 0.1669, 0.0562], ["Ga", 0.8331, 0.5003, 0.0565], ["Ga", 0.0002, 0.8331, 0.0556], ["Ga", 0.9995, 0.3329, 0.0567], ["N", 0.0, 0.5, 0.0704], ["N", 0.1667, 0.8333, 0.0704], ["N", 0.0, 0.0, 0.0704], ["N", 0.1667, 0.3333, 0.0704], ["N", 0.3333, 0.6667, 0.0704], ["N", 0.3333, 0.1667, 0.0704], ["N", 0.5, 0.5, 0.0704], ["N", 0.6667, 0.8333, 0.0704], ["N", 0.5, 0.0, 0.0704], ["N", 0.6667, 0.3333, 0.0704], ["N", 0.8333, 0.6667, 0.0704], ["N", 0.8333, 0.1667, 0.0704], ["Ga", 0.0, 0.5, 0.113], ["Ga", 0.1667, 0.8333, 0.113], ["Ga", 0.0, 0.0, 0.113], ["Ga", 0.1667, 0.3333, 0.113], ["Ga", 0.3333, 0.6667, 0.113], ["Ga", 0.3333, 0.1667, 0.113], ["Ga", 0.5, 0.5, 0.113], ["Ga", 0.6667, 0.8333, 0.113], ["Ga", 0.5, 0.0, 0.113], ["Ga", 0.6667, 0.3333, 0.113], ["Ga", 0.8333, 0.6667, 0.113], ["Ga", 0.8333, 0.1667, 0.113], ["N", 0.1667, 0.6667, 0.127], ["N", 0.3333, 1.0, 0.127], ["N", 0.1667, 0.1667, 0.127], ["N", 0.3333, 0.5, 0.127], ["N", 0.5, 0.8333, 0.127], ["N", 0.5, 0.3333, 0.127], ["N", 0.6667, 0.6667, 0.127], ["N", 0.8333, 1.0, 0.127], ["N", 0.6667, 0.1667, 0.127], ["N", 0.8333, 0.5, 0.127], ["N", 0.0, 0.8333, 0.127], ["N", 1.0, 0.3333, 0.127], ["Ga", 0.1667, 0.6667, 0.1696], ["Ga", 0.3333, 1.0, 0.1696], ["Ga", 0.1667, 0.1667, 0.1696], ["Ga", 0.3333, 0.5, 0.1696], ["Ga", 0.5, 0.8333, 0.1696], ["Ga", 0.5, 0.3333, 0.1696], ["Ga", 0.6667, 0.6667, 0.1696], ["Ga", 0.8333, 1.0, 0.1696], ["Ga", 0.6667, 0.1667, 0.1696], ["Ga", 0.8333, 0.5, 0.1696], ["Ga", 0.0, 0.8333, 0.1696], ["Ga", 1.0, 0.3333, 0.1696], ["N", 0.0, 0.5, 0.1835], ["N", 0.1667, 0.8333, 0.1835], ["N", 0.0, 0.0, 0.1835], ["N", 0.1667, 0.3333, 0.1835], ["N", 0.3333, 0.6667, 0.1835], ["N", 0.3333, 0.1667, 0.1835], ["N", 0.5, 0.5, 0.1835], ["N", 0.6667, 0.8333, 0.1835], ["N", 0.5, 0.0, 0.1835], ["N", 0.6667, 0.3333, 0.1835], ["N", 0.8333, 0.6667, 0.1835], ["N", 0.8333, 0.1667, 0.1835], ["Ga", 0.0, 0.5, 0.2261], ["Ga", 0.1667, 0.8333, 0.2261], ["Ga", 0.0, 0.0, 0.2261], ["Ga", 0.1667, 0.3333, 0.2261], ["Ga", 0.3333, 0.6667, 0.2261], ["Ga", 0.3333, 0.1667, 0.2261], ["Ga", 0.5, 0.5, 0.2261], ["Ga", 0.6667, 0.8333, 0.2261], ["Ga", 0.5, 0.0, 0.2261], ["Ga", 0.6667, 0.3333, 0.2261], ["Ga", 0.8333, 0.6667, 0.2261], ["Ga", 0.8333, 0.1667, 0.2261], ["N", 0.1667, 0.6667, 0.24], ["N", 0.3333, 1.0, 0.24], ["N", 0.1667, 0.1667, 0.24], ["N", 0.3333, 0.5, 0.24], ["N", 0.5, 0.8333, 0.24], ["N", 0.5, 0.3333, 0.24], ["N", 0.6667, 0.6667, 0.24], ["N", 0.8333, 1.0, 0.24], ["N", 0.6667, 0.1667, 0.24], ["N", 0.8333, 0.5, 0.24], ["N", 0.0, 0.8333, 0.24], ["N", 1.0, 0.3333, 0.24], ["H", 0.3333, 1.0, 0.2622], ["H", 0.1667, 0.1667, 0.2622], ["H", 0.3333, 0.5, 0.2622], ["H", 0.5, 0.8333, 0.2622], ["H", 0.6667, 0.6667, 0.2622], ["H", 0.6667, 0.1667, 0.2622], ["H", 0.8333, 0.5, 0.2622], ["H", 0.0, 0.8333, 0.2622], ["H", 1.0, 0.3333, 0.2622], ["Ga", 0.9849, 0.8046, 0.6792], ["O", 0.0034, 0.3214, 0.9179], ["O", 0.1998, 0.8245, 0.9582], ["O", 0.4202, 0.2161, 0.7586], ["Ga", 0.5051, 0.844, 0.6673], ["O", 0.842, 0.4912, 0.9101], ["O", 0.1705, 0.0171, 0.7607], ["O", 0.3151, 0.1329, 0.9608], ["O", 0.4882, 0.8422, 0.9078], ["O", 0.6109, 0.8175, 0.7536], ["Hf", 0.8385, 0.3447, 0.9346], ["Ga", 0.1466, 0.4122, 0.7648], ["O", 0.8783, 0.3361, 0.6945], ["O", 0.1246, 0.1578, 0.9064], ["Ga", 0.5496, 0.0173, 0.8294], ["O", 0.5973, 0.6528, 0.7033], ["Ga", 0.8398, 0.3586, 0.7773], ["O", 0.8395, 0.2311, 0.8036], ["Ga", 0.2514, 0.2063, 0.7718], ["O", 0.9919, 0.0028, 0.6478], ["O", 0.3263, 0.7091, 0.6504], ["O", 0.3073, 0.5829, 0.7539], ["O", 0.6461, 0.5212, 0.8557], ["Ga", 0.0624, 0.0461, 0.7308], ["O", 0.2753, 0.3657, 0.8543], ["Ga", 0.0093, 0.1703, 0.939], ["O", 0.6501, 0.3037, 0.6505], ["O", 0.7398, 0.1268, 0.7547], ["O", 0.4312, 0.8052, 0.7041], ["O", 0.83, 0.171, 0.96], ["Ga", 0.1412, 0.6605, 0.6674], ["O", 0.7194, 0.6942, 0.8069], ["Ga", 0.4519, 0.2337, 0.8233], ["O", 0.7839, 0.841, 0.8609], ["Hf", 0.4777, 0.4578, 0.8813], ["Ga", 0.6763, 0.6714, 0.6668], ["O", 0.1606, 0.3901, 0.8034], ["O", 0.3582, 0.049, 0.9038], ["O", 0.8421, 0.843, 0.6903], ["Ga", 0.7938, 0.6881, 0.8818], ["O", 0.9202, 0.8411, 0.9073], ["O", 0.8336, 0.6834, 0.6499], ["O", 0.5488, 0.0101, 0.6497], ["Ga", 0.1545, 0.1315, 0.6685], ["O", 0.8837, 0.9621, 0.7457], ["O", 0.1518, 0.6389, 0.9037], ["Ga", 0.4893, 0.6441, 0.7692], ["O", 0.0005, 0.5065, 0.9608], ["O", 0.4242, 0.2387, 0.8637], ["O", 0.4996, 0.9989, 0.9592], ["Ga", 0.4531, 0.4728, 0.7128], ["O", 0.8349, 0.0318, 0.9134], ["Ga", 0.5813, 0.3843, 0.7616], ["O", 0.9599, 0.413, 0.865], ["O", 0.9976, 0.4344, 0.7527], ["Ga", 0.9854, 0.5791, 0.8824], ["O", 0.9793, 0.0044, 0.9599], ["Ga", 0.728, 0.8305, 0.7226], ["Hf", 0.0715, 0.3627, 0.6813], ["Ga", 0.3414, 0.003, 0.9438], ["O", 0.64, 0.1901, 0.8507], ["O", 0.5361, 0.4939, 0.6499], ["O", 0.8005, 0.666, 0.9594], ["O", 0.7573, 0.4208, 0.7492], ["Ga", 0.31, 0.6305, 0.7159], ["O", 0.4893, 0.4885, 0.9604], ["Ga", 0.3449, 0.0278, 0.7694], ["O", 0.3139, 0.4608, 0.9068], ["O", 0.1574, 0.2984, 0.6498], ["O", 0.1228, 0.9919, 0.6971], ["O", 0.0491, 0.4868, 0.6481], ["Ga", 0.386, 0.727, 0.8778], ["O", 0.6708, 0.1728, 0.9126], ["Ga", 0.1608, 0.6499, 0.9431], ["O", 0.1544, 0.2571, 0.7478], ["Hf", 0.6221, 0.7666, 0.8329], ["O", 0.329, 0.1801, 0.6506], ["O", 0.1649, 0.3129, 0.9618], ["O", 0.1245, 0.8045, 0.652], ["Hf", 0.9434, 0.0083, 0.8804], ["O", 0.5339, 0.3493, 0.9106], ["O", 0.9214, 0.6679, 0.8595], ["Ga", 0.5462, 0.2048, 0.8913], ["O", 0.4476, 0.6309, 0.8073], ["Ga", 0.8603, 0.0184, 0.6748], ["O", 0.0235, 0.1611, 0.6954], ["O", 0.4038, 0.9232, 0.7537], ["Ga", 0.6501, 0.4954, 0.9386], ["O", 0.1213, 0.0414, 0.8566], ["O", 0.6936, 0.3693, 0.9602], ["O", 0.5813, 0.1309, 0.7032], ["Ga", 0.3221, 0.4681, 0.9461], ["O", 0.699, 0.96, 0.6982], ["O", 0.5034, 0.4972, 0.7527], ["Ga", 0.7425, 0.5505, 0.8212], ["O", 0.8387, 0.159, 0.6525], ["O", 0.291, 0.4635, 0.6994], ["Ga", 0.9137, 0.4853, 0.7195], ["Ga", 0.5028, 0.319, 0.666], ["O", 0.9981, 0.1972, 0.8585], ["O", 0.2876, 0.2223, 0.81], ["Ga", 0.2495, 0.1155, 0.8864], ["Ga", 0.7052, 0.1949, 0.6736], ["O", 0.5852, 0.3864, 0.8025], ["Hf", 0.5752, 0.9954, 0.7304], ["O", 0.9647, 0.6491, 0.6994], ["O", 0.4917, 0.6401, 0.8648], ["O", 0.2311, 0.5793, 0.8581], ["Hf", 0.6409, 0.9824, 0.9306], ["O", 0.4932, 0.3407, 0.7039], ["O", 0.6695, 0.9531, 0.8121], ["O", 0.6822, 0.852, 0.9579], ["O", 0.8459, 0.4628, 0.812], ["O", 0.6467, 0.6129, 0.9087], ["Ga", 0.8372, 0.8366, 0.9424], ["Ga", 0.8276, 0.3167, 0.8377], ["Hf", 0.1216, 0.3816, 0.8815], ["O", 0.4334, 0.0664, 0.8082], ["O", 0.9991, 0.095, 0.8008], ["O", 0.3019, 0.6205, 0.9595], ["O", 0.6326, 0.7992, 0.6485], ["Ga", 0.2941, 0.5116, 0.8285], ["Ga", 0.1247, 0.1885, 0.8304], ["O", 0.1339, 0.5626, 0.701], ["Hf", 0.8228, 0.0457, 0.7825], ["O", 0.4724, 0.8505, 0.847]]}, "structure_after_r2scan": {"lattice_angstrom": [[9.567, 5.524, 0.0], [-9.567, 5.524, 0.0], [0.0, 0.0, 45.954]], "sites_fractional": [["Ga", 0.0044, 0.495, 0.6094], ["Ga", 0.1612, 0.8319, 0.6109], ["Ga", 0.9978, 0.0006, 0.6085], ["Ga", 0.167, 0.3314, 0.6111], ["Ga", 0.3357, 0.6716, 0.6097], ["Ga", 0.3305, 0.1653, 0.6108], ["Ga", 0.5021, 0.4995, 0.6104], ["Ga", 0.6627, 0.8297, 0.6079], ["Ga", 0.5053, 0.0024, 0.6111], ["Ga", 0.6668, 0.3321, 0.6105], ["Ga", 0.8351, 0.6672, 0.6106], ["Ga", 0.8325, 0.1648, 0.6114], ["N", 0.1663, 0.6682, 0.5962], ["N", 0.3328, 0.9982, 0.5985], ["N", 0.1674, 0.1663, 0.5959], ["N", 0.3345, 0.5015, 0.5978], ["N", 0.4999, 0.8352, 0.5951], ["N", 0.499, 0.3307, 0.5968], ["N", 0.6679, 0.6645, 0.5957], ["N", 0.8297, 0.9987, 0.5963], ["N", 0.6701, 0.1694, 0.5963], ["N", 0.8363, 0.4993, 0.5979], ["N", 0.9991, 0.8339, 0.5961], ["N", 0.9996, 0.3274, 0.5961], ["Ga", 0.1668, 0.6673, 0.554], ["Ga", 0.3334, 0.9997, 0.5549], ["Ga", 0.1673, 0.1672, 0.5538], ["Ga", 0.3334, 0.5002, 0.5546], ["Ga", 0.4997, 0.8339, 0.5535], ["Ga", 0.4999, 0.3328, 0.5542], ["Ga", 0.6669, 0.6662, 0.5537], ["Ga", 0.8328, 0.0005, 0.5538], ["Ga", 0.6675, 0.167, 0.5542], ["Ga", 0.8337, 0.4998, 0.5546], ["Ga", 1.0, 0.8332, 0.5538], ["Ga", 0.9998, 0.3319, 0.554], ["N", 0.0, 0.5, 0.5401], ["N", 0.1667, 0.8333, 0.5401], ["N", 0.0, 0.0, 0.5401], ["N", 0.1667, 0.3333, 0.5401], ["N", 0.3333, 0.6667, 0.5401], ["N", 0.3333, 0.1667, 0.5401], ["N", 0.5, 0.5, 0.5401], ["N", 0.6667, 0.8333, 0.5401], ["N", 0.5, 0.0, 0.5401], ["N", 0.6667, 0.3333, 0.5401], ["N", 0.8333, 0.6667, 0.5401], ["N", 0.8333, 0.1667, 0.5401], ["Ga", 0.0, 0.5, 0.4975], ["Ga", 0.1667, 0.8333, 0.4975], ["Ga", 0.0, 0.0, 0.4975], ["Ga", 0.1667, 0.3333, 0.4975], ["Ga", 0.3333, 0.6667, 0.4975], ["Ga", 0.3333, 0.1667, 0.4975], ["Ga", 0.5, 0.5, 0.4975], ["Ga", 0.6667, 0.8333, 0.4975], ["Ga", 0.5, 0.0, 0.4975], ["Ga", 0.6667, 0.3333, 0.4975], ["Ga", 0.8333, 0.6667, 0.4975], ["Ga", 0.8333, 0.1667, 0.4975], ["N", 0.1667, 0.6667, 0.4836], ["N", 0.3333, 1.0, 0.4836], ["N", 0.1667, 0.1667, 0.4836], ["N", 0.3333, 0.5, 0.4836], ["N", 0.5, 0.8333, 0.4836], ["N", 0.5, 0.3333, 0.4836], ["N", 0.6667, 0.6667, 0.4836], ["N", 0.8333, 1.0, 0.4836], ["N", 0.6667, 0.1667, 0.4836], ["N", 0.8333, 0.5, 0.4836], ["N", 0.0, 0.8333, 0.4836], ["N", 1.0, 0.3333, 0.4836], ["Ga", 0.1667, 0.6667, 0.441], ["Ga", 0.3333, 1.0, 0.441], ["Ga", 0.1667, 0.1667, 0.441], ["Ga", 0.3333, 0.5, 0.441], ["Ga", 0.5, 0.8333, 0.441], ["Ga", 0.5, 0.3333, 0.441], ["Ga", 0.6667, 0.6667, 0.441], ["Ga", 0.8333, 1.0, 0.441], ["Ga", 0.6667, 0.1667, 0.441], ["Ga", 0.8333, 0.5, 0.441], ["Ga", 0.0, 0.8333, 0.441], ["Ga", 1.0, 0.3333, 0.441], ["N", 0.0, 0.5, 0.4271], ["N", 0.1667, 0.8333, 0.4271], ["N", 0.0, 0.0, 0.4271], ["N", 0.1667, 0.3333, 0.4271], ["N", 0.3333, 0.6667, 0.4271], ["N", 0.3333, 0.1667, 0.4271], ["N", 0.5, 0.5, 0.4271], ["N", 0.6667, 0.8333, 0.4271], ["N", 0.5, 0.0, 0.4271], ["N", 0.6667, 0.3333, 0.4271], ["N", 0.8333, 0.6667, 0.4271], ["N", 0.8333, 0.1667, 0.4271], ["Ga", 0.0, 0.5, 0.3845], ["Ga", 0.1667, 0.8333, 0.3845], ["Ga", 0.0, 0.0, 0.3845], ["Ga", 0.1667, 0.3333, 0.3845], ["Ga", 0.3333, 0.6667, 0.3845], ["Ga", 0.3333, 0.1667, 0.3845], ["Ga", 0.5, 0.5, 0.3845], ["Ga", 0.6667, 0.8333, 0.3845], ["Ga", 0.5, 0.0, 0.3845], ["Ga", 0.6667, 0.3333, 0.3845], ["Ga", 0.8333, 0.6667, 0.3845], ["Ga", 0.8333, 0.1667, 0.3845], ["N", 0.1667, 0.6667, 0.3706], ["N", 0.3333, 1.0, 0.3706], ["N", 0.1667, 0.1667, 0.3706], ["N", 0.3333, 0.5, 0.3706], ["N", 0.5, 0.8333, 0.3706], ["N", 0.5, 0.3333, 0.3706], ["N", 0.6667, 0.6667, 0.3706], ["N", 0.8333, 1.0, 0.3706], ["N", 0.6667, 0.1667, 0.3706], ["N", 0.8333, 0.5, 0.3706], ["N", 0.0, 0.8333, 0.3706], ["N", 1.0, 0.3333, 0.3706], ["H", 0.3333, 1.0, 0.3484], ["H", 0.1667, 0.1667, 0.3484], ["H", 0.3333, 0.5, 0.3484], ["H", 0.5, 0.8333, 0.3484], ["H", 0.6667, 0.6667, 0.3484], ["H", 0.6667, 0.1667, 0.3484], ["H", 0.8333, 0.5, 0.3484], ["H", 0.0, 0.8333, 0.3484], ["H", 1.0, 0.3333, 0.3484], ["Ga", 0.9987, 0.5007, 0.0021], ["Ga", 0.1705, 0.8355, 0.999], ["Ga", 0.0015, 0.0053, 0.0003], ["Ga", 0.166, 0.3313, 0.002], ["Ga", 0.3327, 0.6644, 0.0005], ["Ga", 0.3322, 0.1655, 0.9993], ["Ga", 0.5025, 0.5003, 0.0005], ["Ga", 0.668, 0.8356, 0.9989], ["Ga", 0.5004, 0.0026, 0.0003], ["Ga", 0.6669, 0.3368, 0.9998], ["Ga", 0.8319, 0.6671, 0.9991], ["Ga", 0.83, 0.167, 0.0008], ["N", 0.168, 0.6685, 0.014], ["N", 0.3335, 0.9987, 0.0143], ["N", 0.1674, 0.1662, 0.0149], ["N", 0.3344, 0.4997, 0.0143], ["N", 0.5001, 0.8333, 0.0128], ["N", 0.4993, 0.3327, 0.0138], ["N", 0.6669, 0.6698, 0.0139], ["N", 0.8322, 0.0014, 0.0144], ["N", 0.6648, 0.1694, 0.0143], ["N", 0.8334, 0.5037, 0.0147], ["N", 0.0021, 0.8352, 0.0121], ["N", 0.9991, 0.333, 0.0144], ["Ga", 0.1672, 0.6676, 0.0565], ["Ga", 0.3333, 0.9999, 0.0563], ["Ga", 0.167, 0.1662, 0.0567], ["Ga", 0.3339, 0.5, 0.0566], ["Ga", 0.5005, 0.8336, 0.0559], ["Ga", 0.4998, 0.3328, 0.0561], ["Ga", 0.6668, 0.6674, 0.0562], ["Ga", 0.833, 0.0001, 0.0564], ["Ga", 0.6662, 0.1673, 0.0565], ["Ga", 0.8328, 0.5007, 0.0566], ["Ga", 0.0004, 0.8334, 0.0556], ["Ga", 0.9997, 0.3329, 0.0567], ["N", 0.0, 0.5, 0.0704], ["N", 0.1667, 0.8333, 0.0704], ["N", 0.0, 0.0, 0.0704], ["N", 0.1667, 0.3333, 0.0704], ["N", 0.3333, 0.6667, 0.0704], ["N", 0.3333, 0.1667, 0.0704], ["N", 0.5, 0.5, 0.0704], ["N", 0.6667, 0.8333, 0.0704], ["N", 0.5, 0.0, 0.0704], ["N", 0.6667, 0.3333, 0.0704], ["N", 0.8333, 0.6667, 0.0704], ["N", 0.8333, 0.1667, 0.0704], ["Ga", 0.0, 0.5, 0.113], ["Ga", 0.1667, 0.8333, 0.113], ["Ga", 0.0, 0.0, 0.113], ["Ga", 0.1667, 0.3333, 0.113], ["Ga", 0.3333, 0.6667, 0.113], ["Ga", 0.3333, 0.1667, 0.113], ["Ga", 0.5, 0.5, 0.113], ["Ga", 0.6667, 0.8333, 0.113], ["Ga", 0.5, 0.0, 0.113], ["Ga", 0.6667, 0.3333, 0.113], ["Ga", 0.8333, 0.6667, 0.113], ["Ga", 0.8333, 0.1667, 0.113], ["N", 0.1667, 0.6667, 0.127], ["N", 0.3333, 1.0, 0.127], ["N", 0.1667, 0.1667, 0.127], ["N", 0.3333, 0.5, 0.127], ["N", 0.5, 0.8333, 0.127], ["N", 0.5, 0.3333, 0.127], ["N", 0.6667, 0.6667, 0.127], ["N", 0.8333, 1.0, 0.127], ["N", 0.6667, 0.1667, 0.127], ["N", 0.8333, 0.5, 0.127], ["N", 0.0, 0.8333, 0.127], ["N", 1.0, 0.3333, 0.127], ["Ga", 0.1667, 0.6667, 0.1696], ["Ga", 0.3333, 1.0, 0.1696], ["Ga", 0.1667, 0.1667, 0.1696], ["Ga", 0.3333, 0.5, 0.1696], ["Ga", 0.5, 0.8333, 0.1696], ["Ga", 0.5, 0.3333, 0.1696], ["Ga", 0.6667, 0.6667, 0.1696], ["Ga", 0.8333, 1.0, 0.1696], ["Ga", 0.6667, 0.1667, 0.1696], ["Ga", 0.8333, 0.5, 0.1696], ["Ga", 0.0, 0.8333, 0.1696], ["Ga", 1.0, 0.3333, 0.1696], ["N", 0.0, 0.5, 0.1835], ["N", 0.1667, 0.8333, 0.1835], ["N", 0.0, 0.0, 0.1835], ["N", 0.1667, 0.3333, 0.1835], ["N", 0.3333, 0.6667, 0.1835], ["N", 0.3333, 0.1667, 0.1835], ["N", 0.5, 0.5, 0.1835], ["N", 0.6667, 0.8333, 0.1835], ["N", 0.5, 0.0, 0.1835], ["N", 0.6667, 0.3333, 0.1835], ["N", 0.8333, 0.6667, 0.1835], ["N", 0.8333, 0.1667, 0.1835], ["Ga", 0.0, 0.5, 0.2261], ["Ga", 0.1667, 0.8333, 0.2261], ["Ga", 0.0, 0.0, 0.2261], ["Ga", 0.1667, 0.3333, 0.2261], ["Ga", 0.3333, 0.6667, 0.2261], ["Ga", 0.3333, 0.1667, 0.2261], ["Ga", 0.5, 0.5, 0.2261], ["Ga", 0.6667, 0.8333, 0.2261], ["Ga", 0.5, 0.0, 0.2261], ["Ga", 0.6667, 0.3333, 0.2261], ["Ga", 0.8333, 0.6667, 0.2261], ["Ga", 0.8333, 0.1667, 0.2261], ["N", 0.1667, 0.6667, 0.24], ["N", 0.3333, 1.0, 0.24], ["N", 0.1667, 0.1667, 0.24], ["N", 0.3333, 0.5, 0.24], ["N", 0.5, 0.8333, 0.24], ["N", 0.5, 0.3333, 0.24], ["N", 0.6667, 0.6667, 0.24], ["N", 0.8333, 1.0, 0.24], ["N", 0.6667, 0.1667, 0.24], ["N", 0.8333, 0.5, 0.24], ["N", 0.0, 0.8333, 0.24], ["N", 1.0, 0.3333, 0.24], ["H", 0.3333, 1.0, 0.2622], ["H", 0.1667, 0.1667, 0.2622], ["H", 0.3333, 0.5, 0.2622], ["H", 0.5, 0.8333, 0.2622], ["H", 0.6667, 0.6667, 0.2622], ["H", 0.6667, 0.1667, 0.2622], ["H", 0.8333, 0.5, 0.2622], ["H", 0.0, 0.8333, 0.2622], ["H", 1.0, 0.3333, 0.2622], ["Ga", 0.9764, 0.7934, 0.6791], ["O", 0.0121, 0.3279, 0.9191], ["O", 0.2027, 0.8279, 0.9578], ["O", 0.3994, 0.2302, 0.7594], ["Ga", 0.5199, 0.8574, 0.6681], ["O", 0.829, 0.4977, 0.9127], ["O", 0.1638, 0.0143, 0.7643], ["O", 0.3161, 0.1353, 0.9608], ["O", 0.4944, 0.8618, 0.9085], ["O", 0.6066, 0.8311, 0.7516], ["Hf", 0.8442, 0.3496, 0.9355], ["Ga", 0.1477, 0.4461, 0.7671], ["O", 0.8825, 0.3543, 0.6947], ["O", 0.1323, 0.1555, 0.9073], ["Ga", 0.5665, 0.0467, 0.828], ["O", 0.5899, 0.6585, 0.7023], ["Ga", 0.8438, 0.3952, 0.7784], ["O", 0.8349, 0.2519, 0.8015], ["Ga", 0.2079, 0.2044, 0.7735], ["O", 0.9958, 0.01, 0.6483], ["O", 0.3438, 0.7187, 0.6489], ["O", 0.306, 0.6172, 0.755], ["O", 0.6512, 0.538, 0.8552], ["Ga", 0.0456, 0.9679, 0.7335], ["O", 0.2756, 0.3949, 0.8541], ["Ga", 0.0324, 0.181, 0.9381], ["O", 0.6483, 0.3119, 0.6511], ["O", 0.7542, 0.1298, 0.7504], ["O", 0.4272, 0.8221, 0.7033], ["O", 0.8139, 0.178, 0.9611], ["Ga", 0.1691, 0.6715, 0.6634], ["O", 0.7235, 0.714, 0.8056], ["Ga", 0.4474, 0.2548, 0.8227], ["O", 0.792, 0.8636, 0.8597], ["Hf", 0.4831, 0.4761, 0.8813], ["Ga", 0.6735, 0.6736, 0.6668], ["O", 0.1461, 0.4359, 0.8062], ["O", 0.3661, 0.0602, 0.9031], ["O", 0.8399, 0.8486, 0.6897], ["Ga", 0.7943, 0.7096, 0.8812], ["O", 0.9196, 0.8569, 0.9073], ["O", 0.8306, 0.6788, 0.6506], ["O", 0.5525, 0.017, 0.6495], ["Ga", 0.1527, 0.1352, 0.6707], ["O", 0.8824, 0.9486, 0.7466], ["O", 0.1284, 0.611, 0.9061], ["Ga", 0.4854, 0.6623, 0.7686], ["O", 0.001, 0.5092, 0.962], ["O", 0.4245, 0.2559, 0.8633], ["O", 0.502, 0.0064, 0.9596], ["Ga", 0.4384, 0.4826, 0.7135], ["O", 0.8432, 0.0498, 0.9141], ["Ga", 0.5658, 0.393, 0.761], ["O", 0.959, 0.4316, 0.8659], ["O", 0.9974, 0.4669, 0.7534], ["Ga", 0.9718, 0.588, 0.8852], ["O", 0.9819, 0.0152, 0.9605], ["Ga", 0.7225, 0.8321, 0.7218], ["Hf", 0.0749, 0.3727, 0.6822], ["Ga", 0.3457, 0.009, 0.9432], ["O", 0.6509, 0.2115, 0.851], ["O", 0.5341, 0.4967, 0.65], ["O", 0.8079, 0.6769, 0.9593], ["O", 0.7425, 0.425, 0.7496], ["Ga", 0.2991, 0.6527, 0.7169], ["O", 0.4986, 0.4982, 0.9602], ["Ga", 0.353, 0.0539, 0.7709], ["O", 0.3197, 0.4759, 0.9071], ["O", 0.1626, 0.3089, 0.6507], ["O", 0.117, 0.976, 0.6973], ["O", 0.0603, 0.493, 0.6474], ["Ga", 0.4118, 0.7581, 0.8768], ["O", 0.6757, 0.1856, 0.9124], ["Ga", 0.162, 0.6507, 0.9445], ["O", 0.1694, 0.3102, 0.7495], ["Hf", 0.6313, 0.7903, 0.8313], ["O", 0.3252, 0.1806, 0.6518], ["O", 0.1763, 0.3219, 0.962], ["O", 0.1187, 0.7973, 0.6516], ["Hf", 0.949, 0.0281, 0.8807], ["O", 0.538, 0.363, 0.9099], ["O", 0.9297, 0.6911, 0.8623], ["Ga", 0.5532, 0.2205, 0.891], ["O", 0.4519, 0.6518, 0.8072], ["Ga", 0.8648, 0.0273, 0.6752], ["O", 0.0265, 0.171, 0.6946], ["O", 0.4134, 0.9506, 0.7548], ["Ga", 0.668, 0.5065, 0.9367], ["O", 0.1252, 0.0615, 0.8558], ["O", 0.6969, 0.3743, 0.9605], ["O", 0.5852, 0.1458, 0.7028], ["Ga", 0.3336, 0.4794, 0.9463], ["O", 0.6954, 0.9635, 0.6967], ["O", 0.5012, 0.5173, 0.7522], ["Ga", 0.7362, 0.5655, 0.8196], ["O", 0.8409, 0.1687, 0.6527], ["O", 0.2826, 0.4869, 0.6999], ["Ga", 0.9097, 0.5019, 0.7201], ["Ga", 0.4984, 0.3228, 0.6672], ["O", 0.004, 0.2203, 0.8601], ["O", 0.2873, 0.2485, 0.8098], ["Ga", 0.2558, 0.1232, 0.8853], ["Ga", 0.7122, 0.2101, 0.674], ["O", 0.5852, 0.4024, 0.8018], ["Hf", 0.575, 0.0057, 0.7296], ["O", 0.9297, 0.6694, 0.7097], ["O", 0.5067, 0.6641, 0.8643], ["O", 0.247, 0.618, 0.86], ["Hf", 0.6501, 0.9996, 0.9317], ["O", 0.4696, 0.344, 0.7043], ["O", 0.6855, 0.9785, 0.81], ["O", 0.6861, 0.8623, 0.9582], ["O", 0.8515, 0.4895, 0.8131], ["O", 0.6496, 0.6268, 0.9086], ["Ga", 0.8396, 0.8466, 0.9427], ["Ga", 0.8352, 0.3381, 0.8371], ["Hf", 0.1295, 0.4189, 0.883], ["O", 0.4412, 0.0907, 0.8089], ["O", 0.0257, 0.1375, 0.7977], ["O", 0.306, 0.6264, 0.9602], ["O", 0.6358, 0.8027, 0.6478], ["Ga", 0.2949, 0.5437, 0.8288], ["Ga", 0.1332, 0.2173, 0.8327], ["O", 0.1269, 0.5924, 0.7], ["Hf", 0.8361, 0.0708, 0.7805], ["O", 0.4957, 0.8812, 0.8462]]}, "definitions": "The barrier for holes is the channel's valence edge less the insulator's, and that for electrons is the insulator's conduction edge less the channel's. By our own rule, the glass's valence edge passes over one filled level for every 20 anions, which in oxides usually puts it 0.2 to 0.7 eV under the highest, and with nitrogen can put it further. Its conduction edge passes over up to as many empty levels that are spread over fewer than ten atoms.", "run_times": ["r²SCAN and HSE06 on the channel's crystal (4 atoms): 11 s on 16 vCPUs (Intel Xeon).", "melt, quench and vibrations of the glass with PET-MAD, 6 runs (117 atoms): 2,492 to 3,789 s each on 4 vCPUs (AMD EPYC).", "r²SCAN relaxation of the glass in the DFT code, 6 runs (117 atoms): 137 to 521 s each on 16 vCPUs (AMD EPYC, Intel Xeon).", "levels of the glass in the DFT code, once with HSE06 and twice with dielectric-dependent PBE0, 6 runs (117 atoms): 489 to 868 s each on 16 vCPUs (AMD EPYC).", "melt and quench of the insulator on the channel with PET-MAD, 10 runs (294 atoms): 1,114 to 2,622 s each on 16 vCPUs (AMD EPYC).", "r²SCAN relaxation of the stack in the DFT code, 10 runs (384 atoms): 369 to 1,720 s each on 16 vCPUs (AMD EPYC, Intel Xeon)."]}